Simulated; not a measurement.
{"series": "dissociative adsorption, as the site changes (reaction: GeH₃C₄H₉(g) → GeH₂C₄H₉* + H*; crystal: Ge; face: (001)-2×1; cover of the other sites: none)", "what_changes": "the site", "about": "These values are gathered from the members' own records, and the series may have further members that aren't given here. A pair of members is compared in the methods that have both. The methods disagree on it if two put it in opposite orders, each by more than any stated margin, and it's otherwise too close to tell if one is within that margin. Signs are counted likewise. A percentage is null where the mean size is within the margin. Agreement between methods doesn't show that they're right.", "quantities": [{"quantity": "the barrier from the lowest earlier minimum on the surface to the saddle, in eV", "methods_and_checks": ["Plane-wave PAW DFT on slabs in the DFT code, with no zero-point terms. A learned potential proposed the structures, r²SCAN+rVV10 converged them, and any other method is a single point on those. This sort of step missed our check against measurements. Against 3 measured activation energies of hydrides' and HCl's sticking on Si(001) and Ge(001), with zero-point terms added and the lowest of our mechanisms for each, r²SCAN+rVV10 was off by 0.33 eV on average (98% of their mean size), and too low in each. On the same structures the error was 0.26 eV (77%) in HSE06-D3(BJ), 0.21 eV (62%) in rev-vdW-DF2, 0.19 eV (57%) in RPBE. An apparent activation energy of sticking is only a rough measure of the saddle's energy from the gas. RPBE has no dispersion term, so can put a state that dispersion binds, as it does a large adsorbed molecule, far too high. The methods' agreement is therefore also counted without it."], "members": [{"member": "at neighbouring atoms of two dimers in one row (bare Ge and bare Ge)", "note": "Its own record lists a doubt.", "r²SCAN+rVV10": 0.57, "HSE06-D3(BJ)": 0.66, "rev-vdW-DF2": 0.57, "RPBE": 0.69}, {"member": "at the two atoms of one dimer (bare Ge and bare Ge)", "r²SCAN+rVV10": 0.59, "HSE06-D3(BJ)": 0.65, "rev-vdW-DF2": 0.63, "RPBE": 0.57}], "agreement": {"margin": 0.03, "all methods but RPBE": {"on_each_member's_sign": {"agree": 2, "disagree": 0}, "on_each_pair's_order": {"agree": 0, "disagree": 0, "too_close_to_tell": 1}}, "all methods": {"on_each_member's_sign": {"agree": 2, "disagree": 0}, "on_each_pair's_order": {"agree": 0, "disagree": 1}}, "HSE06-D3(BJ) against r²SCAN+rVV10": {"on_each_member's_sign": {"agree": 2, "disagree": 0}, "on_each_pair's_order": {"agree": 0, "disagree": 0, "too_close_to_tell": 1}, "mean_difference": 0.075, "mean_absolute_difference_as_percent_of_the_mean_size": 12.9, "mean_absolute_difference_in_changes_between_members_as_percent_of_their_mean_size": null}, "rev-vdW-DF2 against r²SCAN+rVV10": {"on_each_member's_sign": {"agree": 2, "disagree": 0}, "on_each_pair's_order": {"agree": 0, "disagree": 0, "too_close_to_tell": 1}, "mean_difference": 0.02, "mean_absolute_difference_as_percent_of_the_mean_size": 3.4, "mean_absolute_difference_in_changes_between_members_as_percent_of_their_mean_size": null}, "RPBE against r²SCAN+rVV10": {"on_each_member's_sign": {"agree": 2, "disagree": 0}, "on_each_pair's_order": {"agree": 0, "disagree": 0, "too_close_to_tell": 1}, "mean_difference": 0.05, "mean_absolute_difference_as_percent_of_the_mean_size": 12.1, "mean_absolute_difference_in_changes_between_members_as_percent_of_their_mean_size": null}}}, {"quantity": "the largest rise on the whole way from the reactants to the products, any desorption included, in eV", "methods_and_checks": ["Plane-wave PAW DFT on slabs in the DFT code, with no zero-point terms. A learned potential proposed the structures, r²SCAN+rVV10 converged them, and any other method is a single point on those. This sort of step missed our check against measurements. Against 3 measured activation energies of hydrides' and HCl's sticking on Si(001) and Ge(001), with zero-point terms added and the lowest of our mechanisms for each, r²SCAN+rVV10 was off by 0.33 eV on average (98% of their mean size), and too low in each. On the same structures the error was 0.26 eV (77%) in HSE06-D3(BJ), 0.21 eV (62%) in rev-vdW-DF2, 0.19 eV (57%) in RPBE. An apparent activation energy of sticking is only a rough measure of the saddle's energy from the gas. RPBE has no dispersion term, so can put a state that dispersion binds, as it does a large adsorbed molecule, far too high. The methods' agreement is therefore also counted without it."], "members": [{"member": "at neighbouring atoms of two dimers in one row (bare Ge and bare Ge)", "note": "Its own record lists a doubt.", "r²SCAN+rVV10": 0.57, "HSE06-D3(BJ)": 0.66, "rev-vdW-DF2": 0.57, "RPBE": 0.99}, {"member": "at the two atoms of one dimer (bare Ge and bare Ge)", "r²SCAN+rVV10": 0.59, "HSE06-D3(BJ)": 0.65, "rev-vdW-DF2": 0.63, "RPBE": 0.76}], "agreement": {"margin": 0.03, "all methods but RPBE": {"on_each_member's_sign": {"agree": 2, "disagree": 0}, "on_each_pair's_order": {"agree": 0, "disagree": 0, "too_close_to_tell": 1}}, "all methods": {"on_each_member's_sign": {"agree": 2, "disagree": 0}, "on_each_pair's_order": {"agree": 0, "disagree": 1}}, "HSE06-D3(BJ) against r²SCAN+rVV10": {"on_each_member's_sign": {"agree": 2, "disagree": 0}, "on_each_pair's_order": {"agree": 0, "disagree": 0, "too_close_to_tell": 1}, "mean_difference": 0.075, "mean_absolute_difference_as_percent_of_the_mean_size": 12.9, "mean_absolute_difference_in_changes_between_members_as_percent_of_their_mean_size": null}, "rev-vdW-DF2 against r²SCAN+rVV10": {"on_each_member's_sign": {"agree": 2, "disagree": 0}, "on_each_pair's_order": {"agree": 0, "disagree": 0, "too_close_to_tell": 1}, "mean_difference": 0.02, "mean_absolute_difference_as_percent_of_the_mean_size": 3.4, "mean_absolute_difference_in_changes_between_members_as_percent_of_their_mean_size": null}, "RPBE against r²SCAN+rVV10": {"on_each_member's_sign": {"agree": 2, "disagree": 0}, "on_each_pair's_order": {"agree": 0, "disagree": 0, "too_close_to_tell": 1}, "mean_difference": 0.295, "mean_absolute_difference_as_percent_of_the_mean_size": 50.9, "mean_absolute_difference_in_changes_between_members_as_percent_of_their_mean_size": null}}}, {"quantity": "the saddle's energy from the gas, in eV", "methods_and_checks": ["Plane-wave PAW DFT on slabs in the DFT code, with no zero-point terms. A learned potential proposed the structures, r²SCAN+rVV10 converged them, and any other method is a single point on those. This sort of step missed our check against measurements. Against 3 measured activation energies of hydrides' and HCl's sticking on Si(001) and Ge(001), with zero-point terms added and the lowest of our mechanisms for each, r²SCAN+rVV10 was off by 0.33 eV on average (98% of their mean size), and too low in each. On the same structures the error was 0.26 eV (77%) in HSE06-D3(BJ), 0.21 eV (62%) in rev-vdW-DF2, 0.19 eV (57%) in RPBE. An apparent activation energy of sticking is only a rough measure of the saddle's energy from the gas. RPBE has no dispersion term, so can put a state that dispersion binds, as it does a large adsorbed molecule, far too high. The methods' agreement is therefore also counted without it."], "members": [{"member": "at neighbouring atoms of two dimers in one row (bare Ge and bare Ge)", "note": "Its own record lists a doubt.", "r²SCAN+rVV10": -0.14, "HSE06-D3(BJ)": -0.21, "rev-vdW-DF2": -0.02, "RPBE": 0.99}, {"member": "at the two atoms of one dimer (bare Ge and bare Ge)", "r²SCAN+rVV10": -0.16, "HSE06-D3(BJ)": -0.24, "rev-vdW-DF2": 0.01, "RPBE": 0.76}], "agreement": {"margin": 0.03, "all methods but RPBE": {"on_each_member's_sign": {"agree": 0, "disagree": 0, "too_close_to_tell": 2}, "on_each_pair's_order": {"agree": 0, "disagree": 0, "too_close_to_tell": 1}}, "all methods": {"on_each_member's_sign": {"agree": 0, "disagree": 2}, "on_each_pair's_order": {"agree": 0, "disagree": 0, "too_close_to_tell": 1}}, "HSE06-D3(BJ) against r²SCAN+rVV10": {"on_each_member's_sign": {"agree": 2, "disagree": 0}, "on_each_pair's_order": {"agree": 0, "disagree": 0, "too_close_to_tell": 1}, "mean_difference": -0.075, "mean_absolute_difference_as_percent_of_the_mean_size": 50.0, "mean_absolute_difference_in_changes_between_members_as_percent_of_their_mean_size": null}, "rev-vdW-DF2 against r²SCAN+rVV10": {"on_each_member's_sign": {"agree": 0, "disagree": 0, "too_close_to_tell": 2}, "on_each_pair's_order": {"agree": 0, "disagree": 0, "too_close_to_tell": 1}, "mean_difference": 0.145, "mean_absolute_difference_as_percent_of_the_mean_size": 96.7, "mean_absolute_difference_in_changes_between_members_as_percent_of_their_mean_size": null}, "RPBE against r²SCAN+rVV10": {"on_each_member's_sign": {"agree": 0, "disagree": 2}, "on_each_pair's_order": {"agree": 0, "disagree": 0, "too_close_to_tell": 1}, "mean_difference": 1.02, "mean_absolute_difference_as_percent_of_the_mean_size": 683.3, "mean_absolute_difference_in_changes_between_members_as_percent_of_their_mean_size": null}}}, {"quantity": "the adsorption energy, in eV", "methods_and_checks": ["Plane-wave PAW DFT on slabs in the DFT code, with no zero-point terms. A learned potential proposed the structures, r²SCAN+rVV10 converged them, and any other method is a single point on those. This sort of step missed our check against measurements. Against 3 measured activation energies of hydrides' and HCl's sticking on Si(001) and Ge(001), with zero-point terms added and the lowest of our mechanisms for each, r²SCAN+rVV10 was off by 0.33 eV on average (98% of their mean size), and too low in each. On the same structures the error was 0.26 eV (77%) in HSE06-D3(BJ), 0.21 eV (62%) in rev-vdW-DF2, 0.19 eV (57%) in RPBE. An apparent activation energy of sticking is only a rough measure of the saddle's energy from the gas. RPBE has no dispersion term, so can put a state that dispersion binds, as it does a large adsorbed molecule, far too high. The methods' agreement is therefore also counted without it."], "members": [{"member": "at neighbouring atoms of two dimers in one row (bare Ge and bare Ge)", "note": "Its own record lists a doubt.", "r²SCAN+rVV10": -0.71, "HSE06-D3(BJ)": -0.87, "rev-vdW-DF2": -0.59, "RPBE": 0.3}, {"member": "at the two atoms of one dimer (bare Ge and bare Ge)", "r²SCAN+rVV10": -0.75, "HSE06-D3(BJ)": -0.89, "rev-vdW-DF2": -0.63, "RPBE": 0.19}], "agreement": {"margin": 0.03, "all methods but RPBE": {"on_each_member's_sign": {"agree": 2, "disagree": 0}, "on_each_pair's_order": {"agree": 0, "disagree": 0, "too_close_to_tell": 1}}, "all methods": {"on_each_member's_sign": {"agree": 0, "disagree": 2}, "on_each_pair's_order": {"agree": 0, "disagree": 0, "too_close_to_tell": 1}}, "HSE06-D3(BJ) against r²SCAN+rVV10": {"on_each_member's_sign": {"agree": 2, "disagree": 0}, "on_each_pair's_order": {"agree": 0, "disagree": 0, "too_close_to_tell": 1}, "mean_difference": -0.15, "mean_absolute_difference_as_percent_of_the_mean_size": 20.5, "mean_absolute_difference_in_changes_between_members_as_percent_of_their_mean_size": 50.0}, "rev-vdW-DF2 against r²SCAN+rVV10": {"on_each_member's_sign": {"agree": 2, "disagree": 0}, "on_each_pair's_order": {"agree": 1, "disagree": 0}, "mean_difference": 0.12, "mean_absolute_difference_as_percent_of_the_mean_size": 16.4, "mean_absolute_difference_in_changes_between_members_as_percent_of_their_mean_size": 0.0}, "RPBE against r²SCAN+rVV10": {"on_each_member's_sign": {"agree": 0, "disagree": 2}, "on_each_pair's_order": {"agree": 1, "disagree": 0}, "mean_difference": 0.975, "mean_absolute_difference_as_percent_of_the_mean_size": 133.6, "mean_absolute_difference_in_changes_between_members_as_percent_of_their_mean_size": 175.0}}}, {"quantity": "the reaction energy, in eV", "methods_and_checks": ["Plane-wave PAW DFT on slabs in the DFT code, with no zero-point terms. A learned potential proposed the structures, r²SCAN+rVV10 converged them, and any other method is a single point on those. This sort of step missed our check against measurements. Against 3 measured activation energies of hydrides' and HCl's sticking on Si(001) and Ge(001), with zero-point terms added and the lowest of our mechanisms for each, r²SCAN+rVV10 was off by 0.33 eV on average (98% of their mean size), and too low in each. On the same structures the error was 0.26 eV (77%) in HSE06-D3(BJ), 0.21 eV (62%) in rev-vdW-DF2, 0.19 eV (57%) in RPBE. An apparent activation energy of sticking is only a rough measure of the saddle's energy from the gas. RPBE has no dispersion term, so can put a state that dispersion binds, as it does a large adsorbed molecule, far too high. The methods' agreement is therefore also counted without it."], "members": [{"member": "at neighbouring atoms of two dimers in one row (bare Ge and bare Ge)", "note": "Its own record lists a doubt.", "r²SCAN+rVV10": -1.85, "HSE06-D3(BJ)": -1.97, "rev-vdW-DF2": -1.46, "RPBE": -0.52}, {"member": "at the two atoms of one dimer (bare Ge and bare Ge)", "r²SCAN+rVV10": -1.97, "HSE06-D3(BJ)": -2.11, "rev-vdW-DF2": -1.58, "RPBE": -0.76}], "agreement": {"margin": 0.03, "all methods but RPBE": {"on_each_member's_sign": {"agree": 2, "disagree": 0}, "on_each_pair's_order": {"agree": 1, "disagree": 0}}, "all methods": {"on_each_member's_sign": {"agree": 2, "disagree": 0}, "on_each_pair's_order": {"agree": 1, "disagree": 0}}, "HSE06-D3(BJ) against r²SCAN+rVV10": {"on_each_member's_sign": {"agree": 2, "disagree": 0}, "on_each_pair's_order": {"agree": 1, "disagree": 0}, "mean_difference": -0.13, "mean_absolute_difference_as_percent_of_the_mean_size": 6.8, "mean_absolute_difference_in_changes_between_members_as_percent_of_their_mean_size": 16.7}, "rev-vdW-DF2 against r²SCAN+rVV10": {"on_each_member's_sign": {"agree": 2, "disagree": 0}, "on_each_pair's_order": {"agree": 1, "disagree": 0}, "mean_difference": 0.39, "mean_absolute_difference_as_percent_of_the_mean_size": 20.4, "mean_absolute_difference_in_changes_between_members_as_percent_of_their_mean_size": 0.0}, "RPBE against r²SCAN+rVV10": {"on_each_member's_sign": {"agree": 2, "disagree": 0}, "on_each_pair's_order": {"agree": 1, "disagree": 0}, "mean_difference": 1.27, "mean_absolute_difference_as_percent_of_the_mean_size": 66.5, "mean_absolute_difference_in_changes_between_members_as_percent_of_their_mean_size": 100.0}}}]}